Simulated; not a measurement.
{"formula": "LiMnPO4", "space_group": "Pnma", "property": "the electronic and static permittivities, Born charges and optical vibrations at Γ", "method": {"name": "the dielectric response, starting from the crystal as relaxed in B3LYP", "program": "our DFT code", "as_run": ["Our DFT code calculated the response to a field and the vibrations at Γ by perturbation theory in B3LYP, for the relaxed crystal, in its magnetic order. The force constants come from a coarser k-mesh than usual, on which soft polar vibrations come out too soft."], "in_general": "Perturbation theory gives the electronic permittivity and, except in most magnets, the Born charges. Where it can't take the ground state's functional, another stands in. Harmonic vibrations give the ions' part. Against measurements, r²SCAN's electronic permittivity was typically 5% off (HSE06's 2%), at worst 31% high or 66% low, and the top frequency 3%. Across 120 crystals, r²SCAN's static permittivity was typically 4% off below 20, and 21% above. Our DFT code gives the electrons' response and force constants. A repeat uses VASP. Our own scripts take slopes where runs give only forces or Berry phases, impose symmetry and sum rules, find the modes, and apply Gonze and Lee's formulas."}, "notes": ["Our DFT code calculated the response to a field and the vibrations at Γ by perturbation theory in B3LYP, for the relaxed crystal, in its magnetic order. The force constants come from a coarser k-mesh than usual, on which soft polar vibrations come out too soft."], "caution": "Some of these results are doubtful; see the notes after them.", "values": {"electronic_permittivity": null, "static_permittivity": null, "refractive_index": null, "birefringence": null, "lowest_optical_vibration_at_Γ_in_cm⁻¹": null, "highest_vibration_at_Γ_without_the_longitudinal_shift_in_cm⁻¹": null, "highest_vibration_at_Γ_with_the_longitudinal_shift_in_cm⁻¹": null}, "structure": {"cell": {"a": 10.555, "b": 6.133, "c": 4.77}, "sites": [["Li", "4a", 0, 0, 0], ["Mn", "4c", 0.218, 0.25, 0.4735], ["P", "4c", 0.4076, 0.25, 0.9102], ["O", "4c", 0.0433, 0.25, 0.7104], ["O", "4c", 0.4031, 0.25, 0.2295], ["O", "8d", 0.1609, 0.5495, 0.2785]], "relaxed_in": "B3LYP", "starting_structure": "a measured one from the Crystallography Open Database"}, "notes_on_the_results": {"notes": ["This tool's values are printed only as calculated, and are too unsure to count as results. It has a soft vibration that may be polar, which may need a finer k-mesh than is used for a cell of this size.", "Electronic permittivity ε∞, with the ions held: 2.82 along a, 2.79 along b and 2.76 along c, with a mean of 2.79. Well below the gap and above the vibrations, the mean gives a refractive index of 1.670, and the birefringence is 0.018.", "Born charges in e, as means over directions: Li +1.12 (principal values +0.84, +1.17 and +1.36), Mn +2.43 (principal values +2.15, +2.54 and +2.62), P +3.38, O1 −1.72 (principal values −2.48, −1.40 and −1.28), O2 −1.68 (principal values −2.46, −1.37 and −1.20), O3 −1.77 (principal values −2.44, −1.68 and −1.19).", "The static permittivity is too unsure to count as a result. A polar vibration, at 9 cm⁻¹, is too near zero to tell whether the crystal would distort, since for such a vibration a real frequency under 60 cm⁻¹ can't be told from an imaginary one. As calculated, the static permittivity would be 11.6 along a, 717 along b and 9.53 along c, with a mean of 246.", "Optical vibrations at Γ, without the longitudinal shift, run from 23i to 1127 cm⁻¹, and number 81. The lowest one's kinetic energy is 78% Li and 18% O, and the highest one's 55% O and 43% P. With the field that a long polar wave brings, the highest frequency in any direction is 1162 cm⁻¹.", "By site, the lowest vibration's kinetic energy is 78% Li and 13% O2."], "on_the_method": {"caveats": ["This tool's values are printed only as calculated, and are too unsure to count as results. It has a soft vibration that may be polar, which may need a finer k-mesh than is used for a cell of this size.", "The static permittivity is too unsure to count as a result. A polar vibration, at 9 cm⁻¹, is too near zero to tell whether the crystal would distort, since for such a vibration a real frequency under 60 cm⁻¹ can't be told from an imaginary one."]}}, "run_times": {"this_calculation": ["Our DFT code, B3LYP DFPT Γ-point phonons with their ground state (28 atoms, 18 k-points, spin-polarised): 50 min on 32 vCPUs (AMD EPYC).", "Our DFT code, B3LYP single point (28 atoms, 8 k-points, spin-polarised): 24 s on 16 vCPUs (AMD EPYC).", "Our DFT code, B3LYP DFPT permittivity and Born charges with their ground state (28 atoms, 8 k-points, spin-polarised): 19 min on 16 vCPUs (Intel Xeon).", "Together these used 32 vCPU-hours."]}}